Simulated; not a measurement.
{"formula": "CaIn2ZrO6", "space_group": "R3", "property": "refractive index and optical absorption", "method": {"name": "r²SCAN by independent particles, moved to HSE06's gap, without excitons, local fields, phonons or spin–orbit coupling", "program": "dft", "known_error": "In our tests on 54 crystals with direct gaps over 1.2 eV, it missed the refractive index measured below the gap by 3% on average, while Abbe numbers were about a quarter too high, and absorption near the edge was often only half the measured."}, "notes": ["The remaining notes are on the crystal's structure and ground state.", "The gap in r²SCAN is typically 20 to 30% too narrow, by our tests."], "structure": {"cell": {"a": 5.564, "c": 14.743}, "sites": [["Ca", "3a", 0, 0, 0], ["In", "3a", 0, 0, 0.2178], ["In", "3a", 0, 0, 0.7195], ["Zr", "3a", 0, 0, 0.5087], ["O", "9b", 0.0051, 0.3155, 0.1171], ["O", "9b", 0.0658, 0.6928, 0.2772]], "relaxed_in": "r²SCAN", "starting_structure": "a calculated one from the Alexandria database"}, "values": {"refractive_index_at_long_wavelengths": 1.97, "electronic_permittivity": 3.89, "refractive_index_at_589_nm": 2.01, "refractive_index_at_589_nm_by_polarisation": {"across c": 2.03, "along c": 1.98}, "birefringence_at_long_wavelengths": 0.046, "birefringence_at_589_nm": 0.05, "abbe_number": 33, "onset_of_direct_absorption_at_1_per_μm_eV": 4.42, "onset_above_band_gap_eV": 0.15, "onset_of_direct_absorption_at_10_per_μm_eV": 5.12, "direct_absorption_at_589_nm_per_μm": 0, "efficiency_of_an_ideal_solar_cell_0.5_μm_thick_by_direct_absorption_percent": 0.0}, "ground_state": {"method": "r²SCAN", "program": "dft", "energy_above_hull_meV_per_atom": 62, "magnetic_order": "none"}, "notes_on_the_results": {"notes": ["Every transition is moved up by 0.90 eV, which makes the least direct gap 4.30 eV, as in HSE06. The band gap in HSE06 is 4.27 eV, and without phonons nothing is absorbed between the two.", "The transition across r²SCAN's least direct gap, at Γ, is allowed: its Kane energy 2|p|²/m is 1.21 eV, as a mean over polarisations (1.8 across c and 0.00 along c). That is summed over the 2 transitions within about 0.03 eV of the lowest.", "Some polarisation reaches 1 per μm at 4.35 eV, and at 4.66 eV all of them do, a spread of 0.31 eV. By axis, it is first reached at 4.35 eV across c and 4.66 eV along c.", "Up to 11 eV, the mean ε₂, smoothed, has peaks of 4.6 at 7.2 eV and 4.8 at 9.2 eV.", "The onsets share the error of HSE06's gap. In our tests on crystals other than halides to which it gave 4 to 6 eV, HSE06 missed 14 measured band gaps by 0.4 eV on average, nearly always too narrow, and 28 edges of absorption by as much, either way."]}, "run_times": {"this_property": ["HSE06 single point with band energies (10 atoms, 50 k-points, bands at 4 k-points): 18 s on 16 vCPUs (AMD EPYC).", "r²SCAN single point with independent-particle optics, 2 runs (10 atoms, 5×5×5 k-mesh): 13 s (1 k-point for the optics, 27 empty bands) and 4.1 min (40 empty bands) on 4 vCPUs (AMD EPYC).", "Together these used 22 vCPU-minutes."]}}